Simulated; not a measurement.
{"formula": "Hf2ZrC3", "space_group": "P-3m1", "property": "surface energy and work function", "of": {"face": "(0 0 0 1)", "termination": "half a plane of Zr, with C at 1.37 Å beneath it as cut"}, "method": {"name": "r²SCAN on a slab", "program": "dft", "known_error": "In our r²SCAN tests, work functions were 0.2 eV too low on average and up to 0.7 (37 faces of 16 crystals), and five elements' mean surface energies within 21% of measurement; compounds' are untested."}, "notes": ["The surface stress is rough: in our test on one face of a metal, it went from 0.8 to 1.9 N/m with the mesh and the thickness.", "The cut leaves half of one plane on each side, and a face that ends in a whole plane can have very different values.", "The cut breaks 31.8 Zr–C (2.35 Å) bonds per nm², for the two new faces together.", "The slab is bare and stoichiometric. A learned potential (PET-OMat) chose its cut and starting positions, from which r²SCAN relaxed it. A reconstruction may have been missed, and no other thickness was tried.", "The values leave out spin–orbit coupling."], "values": {"surface_energy_J_per_m2": 4.05, "work_function_eV": 2.65, "tensile_surface_stress_averaged_over_directions_N_per_m": -0.4, "outer_atoms_move_out_from_slab_middle_A": {"Zr": -0.26}}, "structure": {"cell": {"a": 3.298, "c": 8.08}, "sites": [["Hf", "2d", "1/3", "2/3", 0.3346], ["Zr", "1a", 0, 0, 0], ["C", "1b", 0, 0, 0.5], ["C", "2d", "1/3", "2/3", 0.8301]], "relaxed_in": "r²SCAN", "starting_structure": "a calculated one from the Open Quantum Materials Database", "slab": {"atoms": 24, "thickness_A": 16.2, "surface_cell": {"a": 3.3, "b": 5.71, "gamma": 90.0}}}, "ground_state": {"method": "r²SCAN", "program": "dft", "energy_above_hull_meV_per_atom": 3, "magnetic_order": "none"}, "run_times": {"this_property": ["The learned potential PET-OMat, first guess at the structure, which DFT may not use (6 atoms): 12 s on 4 vCPUs (AMD EPYC).", "The learned potential PET-OMat, screening and relaxations of candidate slabs, 3 runs (at most 112 atoms): from 30 s (1 face) to 2.2 min (14 faces) on 16 vCPUs (AMD EPYC), summing to 3.4 min.", "r²SCAN relaxation in a fixed cell (30 atoms, 44 k-points, cell with vacuum, 4 steps): 30 s on 16 vCPUs (AMD EPYC).", "r²SCAN single point (30 atoms, 102 k-points, cell with vacuum): 64 s on 16 vCPUs (Intel Xeon).", "r²SCAN single point (6 atoms, 2,856 k-points): 2.5 min on 4 vCPUs (Intel Xeon Platinum 8259CL).", "r²SCAN relaxation in a fixed cell, 3 runs (cell with vacuum): from 36 s (24 atoms, 77 k-points, 6 steps) to 2.0 min (60 atoms, 30 k-points, 6 steps) on 16 vCPUs (AMD EPYC), summing to 3.2 min.", "r²SCAN single point, 5 runs: from 39 s (24 atoms, 170 k-points, cell with vacuum) to 2.4 min (60 atoms, 63 k-points, cell with vacuum) on 16 vCPUs, summing to 5.7 min.", "r²SCAN single point (6 atoms, 2,737 k-points): 81 s on 4 vCPUs (AMD EPYC).", "Together these used 4.0 vCPU-hours.", "These runs were for 4 cuts of its faces together."]}}